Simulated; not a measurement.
{"formula": "Sc2Pd5Pt", "space_group": "Pbam", "property": "optical response and colour of a metal", "method": {"name": "r²SCAN", "program": "dft", "known_error": "In our tests on 21 metals, its reflectance near 633 nm missed the measured one by 4 percentage points in the median, but by 19 to 28 in copper, TiN and AuAl₂, and in an earlier test by 38 in VN."}, "notes": ["The spectrum is that of independent particles, without local fields or spin–orbit coupling. The free electrons' damping isn't calculated, but taken as 0.1 eV. The transitions between bands are smeared by 0.1 eV, and their lifetimes, which would smooth peaks and dips, are left out.", "A reflectance is a flat surface's at normal incidence, and the colour is that of its mirror reflection in daylight. They and ε are means over polarisations. The film is free-standing and has that mean ε, and the sunlight is AM1.5G. The sphere is far smaller than the wavelength, and a value for a range is a mean over photon energy.", "The lowest plasmon is taken as the first energy at which ε₁ rises through zero with an ε₂ under 2, or under 5 if that zero is sharp. The strongest peak of energy loss can lie far higher. Over 8 eV ε₁ often grazes zero, so the plasmon can be many eV wide, and another zero could have counted. Its energy hasn't been tested against measurement."], "values": {"unscreened_plasma_energy_of_free_electrons_eV": 4.52, "least_unscreened_plasma_energy_over_polarisations_eV": 4.25, "polarisation_of_plasmon_and_onset": "none, as they are those of the mean ε", "lowest_plasmon_eV": 9.04, "interband_onset_eV": null, "reflectance_percent": {"450 nm": 69, "550 nm": 60, "633 nm": 54, "650 nm": 52}, "permittivity_at_633_nm": {"ε1": 25, "ε2": 25}, "interband_ε2": {"0.5 eV": 19, "0.75 eV": 18, "1 eV": 8.3, "1.25 eV": 6.1, "1.5 eV": 13, "2 eV": 27, "3 eV": 14, "5 eV": 7.6}, "colour_CIELAB": {"L*": 82, "a*": -2, "b*": -7, "C*": 8}, "sunlight_absorbed_by_an_opaque_piece_percent": 45, "daylight_through_a_10_nm_film_percent": 11, "width_of_hyperbolic_range_eV": 0.0, "absorption_of_a_small_sphere_in_water_um2_per_um3": {"400 to 700 nm": 8.0, "700 to 1350 nm": 5.6}, "mean_interband_ε2_from_800_to_2500_nm": 12}, "structure": {"cell": {"a": 5.618, "b": 11.24, "c": 3.978}, "sites": [["Sc", "4g", 0.2479, 0.3761, 0], ["Pd", "2b", 0, 0, 0.5], ["Pd", "4g", 0.2503, 0.6255, 0], ["Pd", "4h", -0.0002, 0.25, 0.5], ["Pt", "2d", 0, 0.5, 0.5]], "relaxed_in": "r²SCAN", "starting_structure": "a calculated one from the Alexandria database"}, "ground_state": {"method": "r²SCAN", "program": "dft", "energy_above_hull_meV_per_atom": 2, "magnetic_order": "none"}, "notes_on_the_results": {"notes": ["The free electrons' plasma energy is 4.52 eV (4.7 along a, 4.6 along b and 4.2 along c). The mean ε₁ first rises through zero at 1.10 eV, but with an ε₂ of 6.9 that is too damped to count as a plasmon. The lowest zero that is sharp, or has little loss, is the plasmon at 9.04 eV.", "Up to 8 eV, the mean ε₂ of the transitions between bands has local peaks of 41 at 2.4 eV and 19 at 4.0 eV. It is already over 1 at 0.3 eV, the lowest energy that is looked at, so no onset is given. A clear window, in which it stays under 1 just above the plasmon, is looked for only where the plasmon lies under 5 eV.", "Between 0.5 and 5 eV, a small sphere of it in water absorbs with its most prominent peak at 3.33 eV, where its cross-section for each volume is 35 μm² per μm³ and ε is −2.1 + 9.7i for the polarisation that absorbs most. By 5 eV that cross-section has risen further, to 67. The sphere's plasmon needs ε₁ near −3.5 and a small ε₂.", "From 3.43 eV to 3.49 eV, ε₁ is negative for one polarisation and positive for another. But to count as hyperbolic it has to be larger in size than ε₂ in both, and no such range is 0.05 eV wide. Within that stretch it comes nearest at 3.46 eV, where ε is −0.69 + 11i along a, −0.45 + 11i along b and 0.64 + 10i along c."]}, "run_times": {"this_property": ["r²SCAN single point with independent-particle optics (16 atoms, 240 k-points, 120-point k-mesh for the optics, 288 bands, k·p interpolation between the k-points): 14 min on 4 vCPUs (Intel Xeon)."]}}